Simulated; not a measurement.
{"formula": "MgCd2ZnTe4", "space_group": "I-4", "property": "refractive index and optical absorption", "method": {"name": "r²SCAN+rVV10 by independent particles, moved to HSE06's gap, without excitons, local fields, phonons or spin–orbit coupling", "program": "dft", "known_error": "In our tests on 54 crystals with direct gaps over 1.2 eV, it missed the refractive index measured below the gap by 3% on average, while Abbe numbers were about a quarter too high, and absorption near the edge was often only half the measured."}, "notes": ["The onsets share the error of HSE06's gap. In our tests on 150 semiconductors to which it gave 1 to 4 eV, HSE06 missed the measured gap by 0.3 eV on average, and was up to about 1 eV too narrow in ionic ones.", "The remaining notes are on the crystal's structure and ground state.", "The gap in r²SCAN+rVV10 is typically 20 to 30% too narrow, by our tests.", "With spin–orbit coupling a gap in r²SCAN+rVV10 is usually too narrow, so it needn't be nearer the real one than the gap without."], "caution": "Some of these results are doubtful; see the notes after them.", "structure": {"cell": {"a": 6.389, "c": 12.758}, "sites": [["Mg", "2a", 0, 0, 0], ["Cd", "2b", 0, 0, 0.5], ["Cd", "2c", 0, 0.5, 0.25], ["Zn", "2d", 0, 0.5, 0.75], ["Te", "8g", 0.2346, 0.2595, 0.871]], "relaxed_in": "r²SCAN+rVV10", "starting_structure": "a calculated one from the Open Quantum Materials Database"}, "values": {"refractive_index_at_long_wavelengths": 2.58, "electronic_permittivity": 6.66, "refractive_index_at_589_nm": 2.9, "refractive_index_at_589_nm_by_polarisation": {"across c": 2.91, "along c": 2.89}, "birefringence_at_long_wavelengths": 0.014, "birefringence_at_589_nm": 0.017, "abbe_number": null, "onset_of_direct_absorption_at_1_per_μm_eV": 2.17, "onset_above_band_gap_eV": 0.03, "onset_of_direct_absorption_at_10_per_μm_eV": 3.25, "direct_absorption_at_589_nm_per_μm": 0, "efficiency_of_an_ideal_solar_cell_0.5_μm_thick_by_direct_absorption_percent": 18.4}, "ground_state": {"method": "r²SCAN+rVV10", "program": "dft", "energy_above_hull_meV_per_atom": 8, "magnetic_order": "none"}, "notes_on_the_results": {"notes": ["Every transition is moved up by 0.39 eV, which makes the least direct gap 2.14 eV, as in HSE06. That is also its band gap.", "The transition across r²SCAN+rVV10's least direct gap, at Γ, is allowed: its Kane energy 2|p|²/m is 12 eV, as a mean over polarisations. That is summed over the 3 transitions within about 0.03 eV of the lowest.", "The polarisations' onsets lie close together: their spread, from where one reaches 1 per μm to where all do, is 0.01 eV.", "Up to 9 eV, the mean ε₂, smoothed, has peaks of 14 at 5.1 eV and 9.4 at 6.5 eV.", "The mean index rises by 0.2165 from 656 to 486 nm, for an Abbe number of 8.8, which doesn't count, since the crystal absorbs at or near those wavelengths.", "Sunlight (AM1.5G) offers 11.7 mA/cm² above the band gap of 2.14 eV, of which a film 500 nm thick on a mirror, with no reflection at its front, absorbs 10.9. With only the radiative loss of a perfect absorber with that gap, a film's efficiency would be 18.4%.", "Spin–orbit coupling, which is left out, narrows the least direct gap by 0.30 eV, and may move the onsets by as much. The absorption at 589 nm could then be much stronger. A solar cell's efficiency could be far from this one."]}, "run_times": {"this_property": ["HSE06 single point with band energies (8 atoms, 32 k-points, bands at 1 k-point): 26 s on 16 vCPUs (AMD EPYC).", "r²SCAN+rVV10 single point with independent-particle optics, 2 runs (8 atoms, 75 k-points): 26 s (1 k-point for the optics, 17 empty bands) and 90 s (46 empty bands) on 4 vCPUs (AMD EPYC).", "Together these used 15 vCPU-minutes."]}}